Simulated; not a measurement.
{"formula": "Gd6WO12", "space_group": "R-3", "property": "dielectric response", "method": {"name": "PBEsol+U (U = 6.2 eV on W) perturbation theory, at 0 K, in its magnetic order", "program": "dft", "known_error": "In our tests of PBEsol on magnetic insulators, nearly all with a U, the electronic permittivity was typically 17% above the measured one (17 crystals, whose mean errors ran from 5 to 40%), and the static one typically 15% off, mostly too high, and at worst by about 43% (19, many measured at room temperature)."}, "notes": ["The indices and the reflectance, at normal incidence, hold well below the gap and above the vibrations, and the polarisability is by Clausius and Mossotti's relation. A single permittivity is a mean over directions, and the single index and the reflectance follow from the mean electronic permittivity. The principal indices are listed lowest first, and the birefringence is their spread.", "Tensors have x along a and y in the plane of a and b, and a Born tensor is that of the atom at its site's listed position, with a row for each direction of the field. An element's sites are numbered in the structure's order.", "The listed frequencies are harmonic, at Γ and transverse, with each degenerate set given once. Stability away from Γ wasn't calculated.", "The values leave out spin–orbit coupling.", "The remaining notes are on the crystal's structure and ground state.", "In a wide-gap oxide of Ti, V, Nb, Ta, Mo or W, the gap in r²SCAN is typically 0 to 15% below the measured edge of absorption, by our tests.", "With spin–orbit coupling a gap in r²SCAN is usually too narrow, so it needn't be nearer the real one than the gap without.", "r²SCAN can choose the wrong magnetic order, or give one to a crystal that really has none."], "values": {"static_permittivity": 23.5, "electronic_permittivity": 4.94, "ionic_permittivity": 18.5, "refractive_index": 2.22, "principal_refractive_indices": [2.183, 2.241, 2.241], "birefringence": 0.058, "reflectance_below_the_gap": 0.144, "electronic_polarisability_Å3_per_formula_unit": 35.5, "static_permittivity_tensor": [[25.8, 0, 0], [0, 25.8, 0], [0, 0, 18.9]], "electronic_permittivity_tensor": [[5.02, 0, 0], [0, 5.02, 0], [0, 0, 4.76]], "born_charges_e": [{"site": "Gd", "mean": 4.03, "tensor": [[4.28, 0.27, -0.38], [0.22, 3.8, -0.09], [-0.46, 0.22, 4.01]]}, {"site": "W", "mean": 7.85, "tensor": [[8.49, -0.3, 0], [0.3, 8.49, 0], [0, 0, 6.56]]}, {"site": "O1", "mean": -2.67, "tensor": [[-2.92, -0.27, -0.1], [-0.25, -2.64, 0.15], [-0.09, 0.01, -2.44]]}, {"site": "O2", "mean": -2.67, "tensor": [[-2.03, 0.73, -0.34], [0.67, -3.33, 1.03], [-0.42, 1.17, -2.66]]}], "infrared_active_frequencies_cm-1": [94, 104, 135, 142, 164, 185, 235, 254, 300, 306, 338, 363, 381, 387, 460, 519, 548, 562], "permittivity_that_each_adds": [0.09, 1.72, 4.34, 0.38, 0.73, 0.0, 0.29, 1.83, 4.96, 2.06, 0.25, 0.01, 0.14, 1.09, 0.11, 0.16, 0.11, 0.27], "other_optical_frequencies_cm-1": [84, 109, 124, 125, 160, 189, 230, 236, 323, 335, 361, 394, 417, 432, 496, 551, 622, 773], "highest_polar_longitudinal_frequency_cm-1": 655}, "structure": {"cell": {"a": 9.896, "c": 9.472}, "sites": [["Gd", "18f", 0.0441, 0.2558, 0.6448], ["W", "3a", 0, 0, 0], ["O", "18f", 0.034, 0.2242, 0.4013], ["O", "18f", 0.0386, 0.1808, 0.8893]], "relaxed_in": "r²SCAN", "starting_structure": "a calculated one from the Materials Project"}, "ground_state": {"method": "r²SCAN", "program": "dft", "energy_above_hull_meV_per_atom": 0, "magnetic_order": "antiferromagnetic"}, "notes_on_the_results": {"notes": ["Perturbation theory here doesn't take r²SCAN with spin, so the crystal was relaxed again in PBEsol+U, with a U of 6.2 eV on W. These results are for that crystal, and the structure that is given is the one from which it began. The new cell is 2.0% smaller, and its gap on the k-mesh is 2.99 eV.", "Of the 18.5 that the ions add to the mean permittivity, 4.96 comes from the vibration at 300 cm⁻¹ (kinetic energy 73% O, 17% W and 10% Gd), 4.34 from that at 135 cm⁻¹ (38% O, 36% Gd and 27% W) and 2.06 from that at 306 cm⁻¹ (91% O). The lowest vibration that adds 0.1 or more is at 104 cm⁻¹ (78% Gd and 16% W), and adds 1.72. The polar vibrations' mean frequency, weighted by what each adds and taken over inverse squares, is 181 cm⁻¹.", "The lowest optical vibration's kinetic energy is 94% Gd, and the highest one's 100% O.", "The structure's symmetry forbids piezoelectricity."]}, "run_times": {"this_property": ["PBEsol+U single point (19 atoms, 54 k-points, spin-polarised): 36 s on 4 vCPUs (AMD EPYC).", "PBEsol+U single point (19 atoms, 160 k-points, spin-polarised): 36 s on 16 vCPUs (AMD EPYC).", "PBEsol+U relaxation (19 atoms, 54 k-points, spin-polarised, 8 steps): 1.9 min on 16 vCPUs (Intel Xeon).", "PBEsol+U single point with band energies, 3 runs (19 atoms, 160 k-points, spin-polarised): from 27 s (bands at 15 k-points) to 1.8 min (bands at 37 k-points) on 16 vCPUs, summing to 3.9 min.", "PBEsol+U DFPT Γ-point phonons, permittivity and Born charges with their ground state (19 atoms, 54 k-points, 96-point k-mesh for the field's response in a reduced basis, spin-polarised): 42 min on 16 vCPUs (Intel Xeon).", "Together these used 13 vCPU-hours."]}}